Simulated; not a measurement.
{"formula": "EuCuGa3", "space_group": "I4mm", "property": "plasma frequency and Fermi velocity", "method": {"name": "r²SCAN", "program": "The DFT code and BoltzTraP2 26.3.1", "known_error": "In our tests on 28 metals, its plasma frequencies missed the measured ones by 13% in the median and were mostly too high, most of all in the magnets Fe and FeSn, at 1.7 and 2.6 times the measured."}, "notes": ["BoltzTraP2 interpolated the bands from 1278 irreducible k-points. The sums over the Fermi surface are at 300 K, without spin–orbit coupling. The plasma frequency is Drude's, unscreened. All electrons are taken to have one mean free path λ, which isn't calculated. Correlations that make electrons heavier are left out.", "These are the figures of the magnetic order that is given, and can change much with that order.", "The remaining notes are on the crystal's structure and ground state.", "r²SCAN puts Eu's filled 4f levels too high, which narrows the gap of a compound of divalent Eu or closes it, and its volume can be 5% too small.", "r²SCAN can choose the wrong magnetic order in a metal."], "structure": {"cell": {"a": 4.218, "c": 10.531}, "sites": [["Eu", "2a", 0, 0, 0], ["Cu", "2a", 0, 0, 0.3734], ["Ga", "2a", 0, 0, 0.6017], ["Ga", "4b", 0, 0.5, 0.2536]], "relaxed_in": "r²SCAN", "starting_structure": "a measured one from the Crystallography Open Database"}, "values": {"plasma_frequency_eV": 4.47, "rms_fermi_velocity_1e5_m_per_s": 5.4, "resistivity_times_mean_free_path_1e-16_ohm_m2": 14.1, "lowest_plasma_frequency_eV": 4.45, "highest_plasma_frequency_eV": 4.5, "resistivity_times_mean_free_path_along_best_axis_1e-16_ohm_m2": 13.7, "resistivity_times_mean_free_path_along_worst_axis_1e-16_ohm_m2": 14.4}, "ground_state": {"method": "r²SCAN", "program": "dft", "energy_above_hull_meV_per_atom": 0, "magnetic_order": "antiferromagnetic"}, "notes_on_the_results": {"notes": ["The plasma frequency is 4.45 eV in the ab plane and 4.50 along c, with a root mean square of 4.47. On their own k-mesh, these sums have 0.49 states per eV and atom at the Fermi level.", "The resistivity times λ is 14.4 × 10⁻¹⁶ Ω m² in the ab plane and 13.7 along c, with a harmonic mean of 14.1."]}, "run_times": {"this_property": ["r²SCAN single point with band energies, 8 runs (10 atoms, 576 k-points, spin-polarised): from 28 s (bands at 84 k-points) to 87 s (bands at 639 k-points) on 16 vCPUs (AMD EPYC), summing to 8.3 min.", "BoltzTraP2, band interpolation and Boltzmann transport, 4 runs (10 atoms): from 17 s (22 bands, 84 irreducible k-points) to 32 s (22 bands, 1,278 irreducible k-points) on 4 vCPUs (AMD EPYC), summing to 94 s.", "Together these used 2.3 vCPU-hours."]}}